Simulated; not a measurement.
{"material": "amorphous Sr₂Y₂O₅ on GaN", "family": "amorphous insulators on GaN and silicon carbide", "design": {"channel": "GaN", "host": "Y", "guest": "Sr", "share": 0.5, "nitrogen": 0}, "what": "one cell of amorphous Sr₂Y₂O₅", "formula": "Sr22Y22O55", "method": "Quenched from the melt with the learned potential PET-MAD, which also gave the vibrations, and relaxed with its cell in r²SCAN (our DFT code). The gap with vibrations is from one snapshot, so its difference from the gap at rest is noisy. A gap is at Γ. It passes over one filled level for every 20 anions, and up to as many empty ones that are spread over fewer than ten atoms. The optical permittivity is from r²SCAN in VASP.", "check_against_measurements": {"summary": "Barriers for holes were compared with 18 photoemission values from three groups, mostly of simple oxides on GaN. A change of insulator within one group's values was 0.63 eV off, against 1.03 eV for predicting no change, but among the metal oxides alone it was hardly better than predicting no change. Barriers for electrons failed the same check (1.6 eV off, no better than no change), and oxynitrides, the interface's own dipole and the other properties are unchecked.", "properties": {"barrier for holes": {"bar": "missed, with an error in a change of 0.63 eV, where 0.5 was allowed and predicting no change gives 1.03", "least_change_taken_as_resolved": "0.65 eV"}}, "failed": {"barrier for electrons": "an error in a change of 1.63 eV, against a bar of 0.50 and 1.60 for predicting no change"}}, "known_limit": "Against 12 measured cases on GaN and SiC, ten of this method's conduction edges were within about 0.8 eV, as often high as low. MgO's was about 3 eV too low, and that of an oxide of Al and Ti 1.5 eV too high. So a change in the barrier for electrons between insulators was no better than predicting none.", "caveats": ["By our own rule, a cell is partly crystallised if its cations' strongest Bragg peak is over half a perfect crystal's. Glassy ones have 0.15 to 0.4 of it, and some lie between.", "The hybrid's gaps of these glasses can miss those of real films by about 2 eV either way. Silica's is 9.9 eV against a measured 8.9 (Afanas'ev and Stesmans, 2000), and MgO's barriers on GaN are 2.3 eV for holes and 0.1 for electrons, against a measured 1.2 and 2.8 (Supardan and colleagues, 2019)."], "quench_ps": 13.8, "partly_crystallised": false, "density_g_cm3": 4.484, "optical_permittivity_zz": 3.459, "gap_ev": {"r2scan": 2.996, "hse06": 3.959, "dielectric_dependent_pbe0": 5.016, "dielectric_dependent_pbe0_with_vibrations": 4.692}, "cations": {"Sr": {"anions_around": 5.364, "median_bond_angstrom": 2.492}, "Y": {"anions_around": 5.591, "median_bond_angstrom": 2.273}}, "largest_force_left_ev_angstrom": 0.043, "structure_from_learned_potential": {"lattice_angstrom": [[12.132, 0.0, 0.0], [0.0, 12.132, 0.0], [0.0, 0.0, 12.132]], "sites_fractional": [["Sr", 0.0525, 0.1373, 0.3444], ["Sr", 0.6158, 0.3487, 0.1539], ["Sr", 0.042, 0.7118, 0.5948], ["Y", 0.3886, 0.0217, 0.7362], ["Y", 0.3813, 0.6973, 0.5178], ["O", 0.743, 0.7156, 0.9466], ["O", 0.5674, 0.3292, 0.8644], ["Sr", 0.7675, 0.2335, 0.4513], ["O", 0.4186, 0.2853, 0.3636], ["O", 0.4337, 0.2778, 0.6345], ["O", 0.2386, 0.713, 0.9098], ["O", 0.9174, 0.3925, 0.4224], ["O", 0.3855, 0.0565, 0.0718], ["Sr", 0.2913, 0.1704, 0.2111], ["O", 0.6555, 0.1158, 0.5723], ["O", 0.5077, 0.5142, 0.1528], ["O", 0.8578, 0.6469, 0.5578], ["O", 0.6726, 0.5583, 0.4448], ["Y", 0.8332, 0.4716, 0.5762], ["O", 0.9164, 0.001, 0.2653], ["Y", 0.7816, 0.1006, 0.1793], ["O", 0.7925, 0.4646, 0.7496], ["Sr", 0.8443, 0.6495, 0.7798], ["O", 0.3253, 0.1688, 0.8447], ["Sr", 0.5738, 0.9698, 0.4594], ["O", 0.2831, 0.8059, 0.4095], ["Y", 0.2234, 0.9377, 0.5078], ["Sr", 0.51, 0.4348, 0.4957], ["O", 0.402, 0.0241, 0.5561], ["O", 0.9684, 0.5633, 0.9302], ["Y", 0.3415, 0.6523, 0.7772], ["O", 0.4531, 0.8077, 0.1834], ["O", 0.9385, 0.7855, 0.0769], ["Y", 0.2864, 0.3125, 0.742], ["O", 0.6582, 0.6961, 0.7104], ["Y", 0.4595, 0.2002, 0.9623], ["Sr", 0.8397, 0.6061, 0.3437], ["Y", 0.8582, 0.6027, 0.0586], ["O", 0.7186, 0.655, 0.1801], ["O", 0.6545, 0.01, 0.2687], ["Sr", 0.7682, 0.8417, 0.1732], ["O", 0.0206, 0.5047, 0.6221], ["O", 0.4368, 0.5688, 0.6367], ["Y", 0.2998, 0.7346, 0.2493], ["Sr", 0.1198, 0.4215, 0.4812], ["Sr", 0.1098, 0.6638, 0.0505], ["Y", 0.3462, 0.1912, 0.4955], ["O", 0.9748, 0.7986, 0.7705], ["Sr", 0.5874, 0.5118, 0.7552], ["O", 0.3759, 0.3094, 0.0805], ["O", 0.7481, 0.9234, 0.8105], ["Sr", 0.1542, 0.8584, 0.798], ["O", 0.5385, 0.091, 0.8169], ["O", 0.534, 0.7753, 0.4691], ["O", 0.1093, 0.2699, 0.8076], ["O", 0.2461, 0.7389, 0.6447], ["O", 0.2583, 0.5874, 0.1501], ["Y", 0.8887, 0.9227, 0.4315], ["Y", 0.7841, 0.0343, 0.6601], ["Y", 0.61, 0.6093, 0.0429], ["O", 0.6261, 0.1555, 0.0678], ["O", 0.6769, 0.3546, 0.5808], ["O", 0.4204, 0.8553, 0.804], ["O", 0.2268, 0.0846, 0.4018], ["O", 0.9055, 0.1002, 0.5285], ["Sr", 0.0675, 0.1509, 0.6561], ["Y", 0.5992, 0.2325, 0.7011], ["Sr", 0.1536, 0.1415, 0.951], ["Y", 0.6961, 0.7276, 0.5375], ["O", 0.1108, 0.11, 0.1497], ["O", 0.9556, 0.5339, 0.1936], ["O", 0.3774, 0.5834, 0.3791], ["Y", 0.8955, 0.8717, 0.9166], ["O", 0.7634, 0.1669, 0.7911], ["O", 0.0498, 0.886, 0.4922], ["O", 0.1293, 0.3282, 0.2977], ["O", 0.2036, 0.2755, 0.5789], ["O", 0.1893, 0.8324, 0.1455], ["Sr", 0.5598, 0.6563, 0.3045], ["Sr", 0.0714, 0.4636, 0.8036], ["Sr", 0.3284, 0.4358, 0.2542], ["Y", 0.6025, 0.8025, 0.8414], ["O", 0.725, 0.4713, 0.032], ["O", 0.7958, 0.7897, 0.362], ["O", 0.8287, 0.0085, 0.0331], ["O", 0.8107, 0.2654, 0.2385], ["O", 0.7486, 0.9024, 0.55], ["O", 0.2783, 0.477, 0.8162], ["Sr", 0.7803, 0.343, 0.8915], ["Sr", 0.36, 0.4971, 0.0023], ["O", 0.2063, 0.0127, 0.6843], ["Sr", 0.3533, 0.8454, 0.0019], ["Y", 0.6872, 0.0557, 0.9193], ["Y", 0.0485, 0.9419, 0.1277], ["Y", 0.5241, 0.9753, 0.1454], ["O", 0.059, 0.9615, 0.9462], ["Y", 0.9639, 0.3719, 0.2496], ["O", 0.5925, 0.9074, 0.0016], ["O", 0.4954, 0.6381, 0.9008]]}, "structure_after_r2scan": {"lattice_angstrom": [[11.962, -0.547, 0.299], [-0.547, 12.019, 0.218], [0.299, 0.218, 12.307]], "sites_fractional": [["Sr", 0.056, 0.1432, 0.3277], ["Sr", 0.5709, 0.3631, 0.1527], ["Sr", 0.0351, 0.709, 0.6042], ["Y", 0.4037, 0.0403, 0.7148], ["Y", 0.3698, 0.6932, 0.517], ["O", 0.7412, 0.7274, 0.9425], ["O", 0.4995, 0.3296, 0.8325], ["Sr", 0.7852, 0.2346, 0.4402], ["O", 0.4457, 0.2935, 0.3525], ["O", 0.4476, 0.2302, 0.6388], ["O", 0.2229, 0.7051, 0.9048], ["O", 0.9171, 0.4243, 0.4214], ["O", 0.4099, 0.0427, 0.0804], ["Sr", 0.3124, 0.146, 0.2089], ["O", 0.6642, 0.1165, 0.5828], ["O", 0.4762, 0.5305, 0.1587], ["O", 0.8454, 0.6375, 0.57], ["O", 0.648, 0.5693, 0.4405], ["Y", 0.8399, 0.4616, 0.5897], ["O", 0.9251, 0.9889, 0.2599], ["Y", 0.7979, 0.1139, 0.1657], ["O", 0.7401, 0.4415, 0.7488], ["Sr", 0.8244, 0.636, 0.7843], ["O", 0.3199, 0.1477, 0.8484], ["Sr", 0.5878, 0.9722, 0.4602], ["O", 0.2878, 0.8022, 0.3972], ["Y", 0.2329, 0.935, 0.4976], ["Sr", 0.5163, 0.43, 0.5081], ["O", 0.4101, 0.0193, 0.5317], ["O", 0.9282, 0.5199, 0.9322], ["Y", 0.3397, 0.6612, 0.7776], ["O", 0.4487, 0.776, 0.1684], ["O", 0.9325, 0.7807, 0.0755], ["Y", 0.3183, 0.3139, 0.7479], ["O", 0.6502, 0.7014, 0.7176], ["Y", 0.4559, 0.1894, 0.9508], ["Sr", 0.8267, 0.6012, 0.3474], ["Y", 0.8274, 0.6033, 0.0575], ["O", 0.7039, 0.6602, 0.1843], ["O", 0.6601, 0.0116, 0.2561], ["Sr", 0.782, 0.8482, 0.1921], ["O", 0.018, 0.4956, 0.6386], ["O", 0.4301, 0.5684, 0.6377], ["Y", 0.2823, 0.7115, 0.2492], ["Sr", 0.1479, 0.4409, 0.4971], ["Sr", 0.0888, 0.6522, 0.0533], ["Y", 0.3602, 0.1913, 0.4871], ["O", 0.9715, 0.7862, 0.781], ["Sr", 0.5613, 0.5206, 0.7901], ["O", 0.388, 0.2999, 0.0822], ["O", 0.7595, 0.9391, 0.8105], ["Sr", 0.1584, 0.8617, 0.7946], ["O", 0.5499, 0.0954, 0.8258], ["O", 0.5324, 0.777, 0.4689], ["O", 0.1288, 0.2725, 0.7956], ["O", 0.2413, 0.7345, 0.6433], ["O", 0.2154, 0.5577, 0.1615], ["Y", 0.8993, 0.9231, 0.4366], ["Y", 0.7945, 0.0453, 0.6572], ["Y", 0.5803, 0.6526, 0.0542], ["O", 0.6779, 0.1953, 0.0504], ["O", 0.6883, 0.349, 0.5523], ["O", 0.4208, 0.8639, 0.7902], ["O", 0.2302, 0.0908, 0.4007], ["O", 0.923, 0.1062, 0.5195], ["Sr", 0.0941, 0.1587, 0.6397], ["Y", 0.6245, 0.2505, 0.7027], ["Sr", 0.1414, 0.1449, 0.9463], ["Y", 0.6887, 0.7237, 0.5408], ["O", 0.1334, 0.101, 0.1429], ["O", 0.9311, 0.5439, 0.1845], ["O", 0.3336, 0.5727, 0.3908], ["Y", 0.8902, 0.8695, 0.9183], ["O", 0.7778, 0.1858, 0.7867], ["O", 0.053, 0.8767, 0.4931], ["O", 0.1358, 0.3376, 0.328], ["O", 0.2449, 0.2981, 0.5764], ["O", 0.1881, 0.8146, 0.1429], ["Sr", 0.5441, 0.6543, 0.3121], ["Sr", 0.0828, 0.461, 0.8127], ["Sr", 0.3184, 0.4231, 0.2669], ["Y", 0.6012, 0.8193, 0.8312], ["O", 0.6723, 0.495, 0.0134], ["O", 0.7964, 0.7868, 0.3761], ["O", 0.836, 0.0118, 0.0309], ["O", 0.8837, 0.2472, 0.2514], ["O", 0.7534, 0.9052, 0.5567], ["O", 0.2889, 0.4777, 0.8263], ["Sr", 0.7815, 0.36, 0.9154], ["Sr", 0.3401, 0.4902, 0.0129], ["O", 0.2192, 0.017, 0.665], ["Sr", 0.3514, 0.8433, 0.9907], ["Y", 0.7018, 0.0679, 0.918], ["Y", 0.0577, 0.9302, 0.1255], ["Y", 0.5281, 0.9478, 0.1493], ["O", 0.0684, 0.9543, 0.9461], ["Y", 0.9903, 0.4011, 0.262], ["O", 0.5926, 0.9004, 0.999], ["O", 0.4759, 0.6617, 0.9111]]}, "run_times": ["r²SCAN and HSE06 on the channel's crystal in our DFT code (4 atoms): 11 s on 16 vCPUs (Intel Xeon).", "melt, quench and vibrations of the glass with PET-MAD, 6 runs (99 atoms): 1,031 to 2,502 s each on 4 vCPUs (AMD EPYC).", "r²SCAN relaxation of the glass in our DFT code, 6 runs (99 atoms): 324 to 626 s each on 16 vCPUs (AMD EPYC, Intel Xeon).", "levels of the glass in our DFT code, once with HSE06 and twice with dielectric-dependent PBE0, 6 runs (99 atoms): 222 to 485 s each on 16 vCPUs (AMD EPYC, Intel Xeon).", "melt and quench of the insulator on the channel with PET-MAD, 10 runs (285 atoms): 1,212 to 2,802 s each on 16 vCPUs (AMD EPYC).", "r²SCAN relaxation of the stack in our DFT code, 10 runs (375 atoms): 460 to 1,153 s each on 16 vCPUs (AMD EPYC, Intel Xeon)."]}